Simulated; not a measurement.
{"material": "amorphous Si₁O₁.₄₅N₀.₃₆ on In₂AsP", "family": "amorphous insulators on silicon, germanium and other cubic channels", "design": {"channel": "In2AsP", "host": "Si", "guest": "Si", "share": 0.4, "nitrogen": 0.2}, "what": "one periodic stack of amorphous Si₁O₁.₄₅N₀.₃₆ and In₂AsP(001), with two interfaces", "formula": "In48As20N24O98P20Si61", "method": "A stack is periodic, with two abrupt interfaces on In₂AsP(001), and has no native oxide, interlayer, hydrogen or fixed charge. Both of the channel's faces end in In. The insulator has just enough extra anions to take the electrons of the faces' cut bonds. The channel is an unstrained, ordered cell of eight atoms, and not a random alloy. The insulator was melted and quenched between the faces by the learned potential PET-MAD, with every mass set to 25 u, under restraints that keep the channel whole, its back bonds free of anions, the anions apart and the film unpolarised. Then r²SCAN relaxed it for up to about eight steps at one k-point, with the channel's inner planes held, and lined up the two sides by the potentials at their atoms. The insulator's edges are medians over 6 cells of the glass alone, which PET-MAD quenched and r²SCAN relaxed. They are from PBE0 with 1/ε∞ of exact exchange, in one snapshot of PET-MAD's zero-point and 300 K vibrations. The channel's edges are HSE06's at r²SCAN's lattice, with the valence edge raised as spin–orbit coupling raises r²SCAN's. The code is our DFT code, but for the channel's lattice and spin–orbit shift and the glass's ε∞, which are VASP's.", "check_against_measurements": {"summary": "This method failed its check, against internal photoemission from one group on 12 channels and photoemission from seven groups on silicon. Between channels, a change in the insulator's conduction edge over the channel's valence edge was 0.68 eV off (root mean square), where 0.5 was allowed and predicting no change gives 0.70. A change of insulator was 0.69 eV off for electrons, against 0.64, and 0.87 for holes, against 0.92. Without silica, both were about twice as far off as predicting no change. Against internal photoemission, the conduction edges of insulators other than silica lay 0.5 eV too low on silicon, on average, and 0.5 eV too high on germanium. Barriers for holes were 0.7 eV too high on average, and Al₂O₃'s and HfO₂'s on silicon 0.9 to 2.3 eV too high. Nine of the alloy channels weren't compared, SiGe among them. The channel's gap, which the barrier for electrons subtracts, is unchecked, as are the density, the permittivity and the bonds.", "properties": {}}, "caveats": ["The potential feels no long-range field, and it sets where the ions near the interface end up, and so the interface's dipole. Melting eight pairs again in r²SCAN moved their mean barriers by up to 0.7 eV, and the standard errors leave that out.", "A stack has a gap if r²SCAN gives it over 0.3 eV at its one k-point. The others are averaged in, and the mean is unsound if they are the majority.", "By our own rule, a cell is partly crystallised if its cations' strongest Bragg peak is over half a perfect crystal's. Glassy ones have 0.15 to 0.4 of it, and some lie between.", "The hybrid's gaps of these glasses can miss those of real films by about 2 eV either way. Silica's is 9.9 eV against a measured 8.9 (Afanas'ev and Stesmans, 2000)."], "this_stack": {"electron_barrier_ev": null, "hole_barrier_ev": null, "r2scan_gap_at_one_k_point_ev": 0.094}, "mean_of_all_stacks": {"electron_barrier_ev": null, "hole_barrier_ev": null, "percent_with_a_gap": 40.0}, "partly_crystallised": false, "strongest_bragg_peak_of_the_cations": 0.219, "mean_atom_of_the_channel_faces": {"bonds_to_insulator_anions": 2.125, "bonds_to_insulator_cations": 0.25, "bonds_along_the_face": 0.0, "share_with_under_four_bonds": 0.125}, "largest_force_left_ev_angstrom": 0.574, "quench_ps": 13.8, "structure_from_learned_potential": {"lattice_angstrom": [[12.012, 0.0, 0.0], [0.0, 12.012, 0.0], [0.0, 0.0, 33.436]], "sites_fractional": [["In", 0.9813, 0.99, 0.4487], ["In", 0.2604, 0.2984, 0.4539], ["In", 0.0076, 0.548, 0.4595], ["In", 0.2408, 0.7427, 0.4298], ["In", 0.5191, 0.029, 0.449], ["In", 0.7571, 0.2544, 0.4395], ["In", 0.5072, 0.5121, 0.4475], ["In", 0.7276, 0.7413, 0.4458], ["P", 0.1171, 0.3932, 0.4094], ["As", 0.3752, 0.1462, 0.4086], ["P", 0.1248, 0.8927, 0.4028], ["As", 0.3896, 0.6275, 0.396], ["P", 0.622, 0.3785, 0.4034], ["As", 0.8851, 0.125, 0.3988], ["P", 0.6243, 0.8863, 0.4045], ["As", 0.8789, 0.6339, 0.4047], ["In", 0.0154, 0.2591, 0.3593], ["In", 0.2565, 0.013, 0.3594], ["In", 0.0074, 0.7546, 0.3581], ["In", 0.243, 0.4988, 0.3588], ["In", 0.506, 0.2508, 0.3583], ["In", 0.7472, 0.0022, 0.3579], ["In", 0.5155, 0.7627, 0.3564], ["In", 0.7498, 0.5024, 0.3596], ["P", 0.125, 0.125, 0.3143], ["As", 0.375, 0.375, 0.3143], ["P", 0.125, 0.625, 0.3143], ["As", 0.375, 0.875, 0.3143], ["P", 0.625, 0.125, 0.3143], ["As", 0.875, 0.375, 0.3143], ["P", 0.625, 0.625, 0.3143], ["As", 0.875, 0.875, 0.3143], ["In", 0.004, 0.0, 0.2694], ["In", 0.246, 0.25, 0.2694], ["In", 0.004, 0.5, 0.2694], ["In", 0.246, 0.75, 0.2694], ["In", 0.504, 0.0, 0.2694], ["In", 0.746, 0.25, 0.2694], ["In", 0.504, 0.5, 0.2694], ["In", 0.746, 0.75, 0.2694], ["P", 0.125, 0.375, 0.2245], ["As", 0.375, 0.125, 0.2245], ["P", 0.125, 0.875, 0.2245], ["As", 0.375, 0.625, 0.2245], ["P", 0.625, 0.375, 0.2245], ["As", 0.875, 0.125, 0.2245], ["P", 0.625, 0.875, 0.2245], ["As", 0.875, 0.625, 0.2245], ["In", 0.004, 0.25, 0.1796], ["In", 0.246, 0.0, 0.1796], ["In", 0.004, 0.75, 0.1796], ["In", 0.246, 0.5, 0.1796], ["In", 0.504, 0.25, 0.1796], ["In", 0.746, 0.0, 0.1796], ["In", 0.504, 0.75, 0.1796], ["In", 0.746, 0.5, 0.1796], ["P", 0.125, 0.125, 0.1347], ["As", 0.375, 0.375, 0.1347], ["P", 0.125, 0.625, 0.1347], ["As", 0.375, 0.875, 0.1347], ["P", 0.625, 0.125, 0.1347], ["As", 0.875, 0.375, 0.1347], ["P", 0.625, 0.625, 0.1347], ["As", 0.875, 0.875, 0.1347], ["In", 0.0035, 0.9994, 0.0878], ["In", 0.255, 0.2402, 0.089], ["In", 0.0003, 0.5006, 0.0931], ["In", 0.2413, 0.7563, 0.0924], ["In", 0.5017, 0.9993, 0.0862], ["In", 0.7516, 0.2409, 0.0903], ["In", 0.5181, 0.4895, 0.0925], ["In", 0.7492, 0.7463, 0.0884], ["P", 0.1079, 0.3527, 0.0491], ["As", 0.3771, 0.1302, 0.0361], ["P", 0.1425, 0.8886, 0.0438], ["As", 0.363, 0.604, 0.0561], ["P", 0.6469, 0.3794, 0.0456], ["As", 0.8536, 0.1026, 0.0397], ["P", 0.6076, 0.8517, 0.0435], ["As", 0.909, 0.6453, 0.0473], ["In", 0.9845, 0.2401, 0.0013], ["In", 0.241, 0.0013, 0.9852], ["In", 0.0565, 0.7695, 0.99], ["In", 0.1998, 0.5127, 0.0178], ["In", 0.5267, 0.2604, 0.0003], ["In", 0.711, 0.9759, 0.9927], ["In", 0.4366, 0.7356, 0.003], ["In", 0.7983, 0.4968, 0.0106], ["Si", 0.2529, 0.2793, 0.7199], ["Si", 0.3129, 0.4859, 0.6746], ["N", 0.2404, 0.6364, 0.8029], ["O", 0.5232, 0.7308, 0.6765], ["O", 0.9045, 0.0503, 0.9339], ["O", 0.8039, 0.6245, 0.755], ["O", 0.5535, 0.2279, 0.8999], ["Si", 0.674, 0.6314, 0.5169], ["O", 0.7368, 0.9847, 0.5921], ["O", 0.9841, 0.3397, 0.8193], ["Si", 0.5767, 0.0176, 0.7482], ["Si", 0.782, 0.5492, 0.7946], ["O", 0.5291, 0.451, 0.8792], ["O", 0.1408, 0.1228, 0.5618], ["O", 0.0717, 0.4688, 0.5846], ["Si", 0.0892, 0.1677, 0.5193], ["O", 0.3883, 0.6691, 0.8693], ["Si", 0.1146, 0.8298, 0.8978], ["Si", 0.6157, 0.8747, 0.9065], ["O", 0.0883, 0.5206, 0.8497], ["Si", 0.1083, 0.4824, 0.7279], ["O", 0.2292, 0.494, 0.9167], ["O", 0.3615, 0.3256, 0.9001], ["Si", 0.2641, 0.5555, 0.4974], ["O", 0.9865, 0.4227, 0.7097], ["N", 0.6441, 0.5501, 0.5536], ["Si", 0.1454, 0.1726, 0.8633], ["Si", 0.2119, 0.6983, 0.688], ["Si", 0.603, 0.8305, 0.6918], ["N", 0.1224, 0.4388, 0.7768], ["O", 0.0213, 0.2428, 0.7463], ["O", 0.1623, 0.8351, 0.7671], ["O", 0.7126, 0.2156, 0.794], ["O", 0.9445, 0.2198, 0.6712], ["Si", 0.9609, 0.8071, 0.8283], ["Si", 0.7587, 0.1179, 0.5885], ["O", 0.3454, 0.3971, 0.6393], ["Si", 0.3895, 0.0318, 0.6105], ["Si", 0.5296, 0.5714, 0.5801], ["Si", 0.9328, 0.372, 0.5151], ["O", 0.4367, 0.5221, 0.6942], ["Si", 0.9694, 0.0698, 0.8161], ["O", 0.7295, 0.6245, 0.9689], ["O", 0.929, 0.4365, 0.8906], ["Si", 0.2144, 0.861, 0.6193], ["O", 0.5922, 0.3272, 0.7412], ["N", 0.5486, 0.0097, 0.5115], ["O", 0.3123, 0.6616, 0.5211], ["Si", 0.852, 0.3787, 0.9232], ["Si", 0.3742, 0.6634, 0.82], ["Si", 0.2535, 0.3932, 0.8853], ["N", 0.9405, 0.5099, 0.5194], ["N", 0.761, 0.7392, 0.5102], ["O", 0.6524, 0.5688, 0.6989], ["O", 0.5114, 0.1231, 0.7302], ["Si", 0.7923, 0.7414, 0.9442], ["O", 0.5415, 0.9807, 0.7936], ["N", 0.2727, 0.988, 0.6346], ["O", 0.2976, 0.7831, 0.5927], ["O", 0.8905, 0.0957, 0.8547], ["O", 0.894, 0.3815, 0.9704], ["O", 0.6686, 0.1263, 0.4663], ["O", 0.066, 0.0563, 0.6501], ["O", 0.3859, 0.2902, 0.7191], ["N", 0.7101, 0.8563, 0.9431], ["Si", 0.4307, 0.932, 0.9376], ["Si", 0.0171, 0.7994, 0.5787], ["O", 0.3829, 0.864, 0.5256], ["Si", 0.4451, 0.6756, 0.9124], ["O", 0.4273, 0.777, 0.802], ["Si", 0.9396, 0.1029, 0.6463], ["O", 0.1557, 0.2989, 0.8817], ["O", 0.4617, 0.113, 0.6382], ["O", 0.5638, 0.6142, 0.9197], ["N", 0.217, 0.4137, 0.704], ["O", 0.5405, 0.9071, 0.7238], ["O", 0.6421, 0.8155, 0.864], ["O", 0.774, 0.7854, 0.6238], ["O", 0.2153, 0.2507, 0.7653], ["Si", 0.2551, 0.89, 0.7384], ["O", 0.4224, 0.4857, 0.5704], ["N", 0.0915, 0.9031, 0.9418], ["Si", 0.5109, 0.2513, 0.7153], ["O", 0.7148, 0.776, 0.7109], ["Si", 0.0402, 0.0348, 0.9371], ["Si", 0.607, 0.1197, 0.9204], ["Si", 0.5363, 0.5944, 0.6747], ["O", 0.4818, 0.6959, 0.5676], ["O", 0.9992, 0.7996, 0.875], ["O", 0.857, 0.9942, 0.6561], ["N", 0.0419, 0.3015, 0.5324], ["N", 0.1368, 0.6184, 0.9765], ["O", 0.1974, 0.9837, 0.7109], ["O", 0.2676, 0.1166, 0.8594], ["O", 0.188, 0.9031, 0.8663], ["Si", 0.8445, 0.1211, 0.8977], ["O", 0.8414, 0.2498, 0.9117], ["N", 0.2234, 0.1916, 0.5001], ["O", 0.1735, 0.6153, 0.4655], ["O", 0.0232, 0.7165, 0.7999], ["N", 0.5434, 0.9943, 0.9167], ["O", 0.3507, 0.4695, 0.4745], ["Si", 0.4915, 0.3477, 0.9086], ["N", 0.3591, 0.6566, 0.9503], ["O", 0.7304, 0.4444, 0.9238], ["Si", 0.2887, 0.9912, 0.8747], ["O", 0.8286, 0.7715, 0.828], ["O", 0.4877, 0.8095, 0.9179], ["O", 0.1178, 0.8838, 0.5855], ["Si", 0.1453, 0.3859, 0.5562], ["O", 0.7745, 0.9655, 0.5061], ["O", 0.8165, 0.2496, 0.7282], ["Si", 0.3798, 0.375, 0.5941], ["O", 0.2211, 0.1847, 0.6849], ["O", 0.7295, 0.1494, 0.5423], ["O", 0.1647, 0.7989, 0.6579], ["O", 0.0821, 0.0983, 0.8971], ["O", 0.4153, 0.9018, 0.9847], ["O", 0.3427, 0.9515, 0.7677], ["O", 0.0488, 0.6815, 0.5558], ["O", 0.8472, 0.3228, 0.4853], ["N", 0.2637, 0.3126, 0.5706], ["Si", 0.7856, 0.1503, 0.7601], ["O", 0.4854, 0.2896, 0.5939], ["Si", 0.9409, 0.2917, 0.7128], ["O", 0.8888, 0.5404, 0.823], ["O", 0.8941, 0.0916, 0.7771], ["O", 0.185, 0.4715, 0.521], ["O", 0.8842, 0.5891, 0.5969], ["N", 0.3656, 0.0855, 0.5619], ["Si", 0.1372, 0.7044, 0.7733], ["Si", 0.5447, 0.2167, 0.6288], ["Si", 0.8681, 0.6886, 0.6308], ["Si", 0.7573, 0.648, 0.7104], ["Si", 0.9725, 0.4535, 0.8443], ["O", 0.921, 0.8454, 0.4722], ["Si", 0.7308, 0.7122, 0.8537], ["O", 0.9853, 0.9347, 0.8151], ["O", 0.6311, 0.1361, 0.9688], ["N", 0.0808, 0.1593, 0.8184], ["N", 0.7736, 0.6668, 0.8999], ["Si", 0.7591, 0.9184, 0.6338], ["O", 0.0029, 0.0962, 0.495], ["O", 0.5098, 0.3746, 0.9552], ["O", 0.7586, 0.4282, 0.7762], ["O", 0.583, 0.3822, 0.8148], ["O", 0.4588, 0.5609, 0.8109], ["O", 0.0864, 0.1094, 0.9752], ["O", 0.7076, 0.0495, 0.7436], ["O", 0.6692, 0.1841, 0.6151], ["Si", 0.3673, 0.7509, 0.5534], ["N", 0.6762, 0.5944, 0.8285], ["Si", 0.6635, 0.3354, 0.7809], ["O", 0.9774, 0.7633, 0.623], ["Si", 0.1849, 0.5075, 0.8153], ["Si", 0.9861, 0.5636, 0.5656], ["O", 0.9055, 0.7644, 0.9644], ["O", 0.4749, 0.9387, 0.5904], ["O", 0.5573, 0.2764, 0.6709], ["O", 0.7174, 0.0823, 0.8967], ["O", 0.6447, 0.9206, 0.6588], ["Si", 0.1898, 0.0588, 0.671], ["N", 0.2558, 0.6009, 0.6575], ["N", 0.621, 0.617, 0.4705], ["O", 0.393, 0.946, 0.8485], ["Si", 0.8444, 0.8503, 0.5131], ["Si", 0.2648, 0.1766, 0.5501], ["N", 0.1258, 0.6323, 0.7272], ["Si", 0.0876, 0.2848, 0.7861], ["O", 0.8865, 0.1428, 0.6025], ["O", 0.1763, 0.7127, 0.9063], ["Si", 0.6908, 0.5733, 0.9245], ["Si", 0.2243, 0.6194, 0.9371], ["N", 0.3132, 0.9911, 0.9249], ["O", 0.922, 0.8608, 0.5525], ["O", 0.2795, 0.4382, 0.8403], ["Si", 0.4267, 0.9129, 0.8031], ["O", 0.8513, 0.6369, 0.675], ["Si", 0.6809, 0.0613, 0.5098], ["Si", 0.56, 0.5013, 0.8345], ["O", 0.5505, 0.5625, 0.6279], ["O", 0.2991, 0.7808, 0.714], ["Si", 0.4476, 0.975, 0.5438]]}, "structure_after_r2scan": {"lattice_angstrom": [[12.012, 0.0, 0.0], [0.0, 12.012, 0.0], [0.0, 0.0, 33.436]], "sites_fractional": [["In", 0.9862, 0.9776, 0.4516], ["In", 0.2498, 0.2966, 0.4518], ["In", 0.9705, 0.6237, 0.4783], ["In", 0.2412, 0.7412, 0.436], ["In", 0.5172, 0.0246, 0.4499], ["In", 0.7599, 0.2471, 0.4399], ["In", 0.4939, 0.5105, 0.4491], ["In", 0.7117, 0.7326, 0.4423], ["P", 0.1085, 0.392, 0.4082], ["As", 0.3747, 0.1442, 0.4095], ["P", 0.1263, 0.8866, 0.4036], ["As", 0.3803, 0.6239, 0.3964], ["P", 0.6192, 0.3749, 0.4063], ["As", 0.8883, 0.1154, 0.4003], ["P", 0.6176, 0.8848, 0.4033], ["As", 0.877, 0.6298, 0.4067], ["In", 0.0159, 0.256, 0.3603], ["In", 0.256, 0.0122, 0.3601], ["In", 0.0043, 0.7509, 0.3594], ["In", 0.2355, 0.4913, 0.3595], ["In", 0.5052, 0.2498, 0.359], ["In", 0.7466, 0.0013, 0.3584], ["In", 0.5089, 0.757, 0.3568], ["In", 0.7464, 0.4976, 0.3613], ["P", 0.125, 0.125, 0.3143], ["As", 0.375, 0.375, 0.3143], ["P", 0.125, 0.625, 0.3143], ["As", 0.375, 0.875, 0.3143], ["P", 0.625, 0.125, 0.3143], ["As", 0.875, 0.375, 0.3143], ["P", 0.625, 0.625, 0.3143], ["As", 0.875, 0.875, 0.3143], ["In", 0.004, 0.0, 0.2694], ["In", 0.246, 0.25, 0.2694], ["In", 0.004, 0.5, 0.2694], ["In", 0.246, 0.75, 0.2694], ["In", 0.504, 0.0, 0.2694], ["In", 0.746, 0.25, 0.2694], ["In", 0.504, 0.5, 0.2694], ["In", 0.746, 0.75, 0.2694], ["P", 0.125, 0.375, 0.2245], ["As", 0.375, 0.125, 0.2245], ["P", 0.125, 0.875, 0.2245], ["As", 0.375, 0.625, 0.2245], ["P", 0.625, 0.375, 0.2245], ["As", 0.875, 0.125, 0.2245], ["P", 0.625, 0.875, 0.2245], ["As", 0.875, 0.625, 0.2245], ["In", 0.004, 0.25, 0.1796], ["In", 0.246, 0.0, 0.1796], ["In", 0.004, 0.75, 0.1796], ["In", 0.246, 0.5, 0.1796], ["In", 0.504, 0.25, 0.1796], ["In", 0.746, 0.0, 0.1796], ["In", 0.504, 0.75, 0.1796], ["In", 0.746, 0.5, 0.1796], ["P", 0.125, 0.125, 0.1347], ["As", 0.375, 0.375, 0.1347], ["P", 0.125, 0.625, 0.1347], ["As", 0.375, 0.875, 0.1347], ["P", 0.625, 0.125, 0.1347], ["As", 0.875, 0.375, 0.1347], ["P", 0.625, 0.625, 0.1347], ["As", 0.875, 0.875, 0.1347], ["In", 0.0019, 0.001, 0.087], ["In", 0.254, 0.241, 0.0882], ["In", 0.9997, 0.5015, 0.0926], ["In", 0.2408, 0.7566, 0.0912], ["In", 0.5007, 0.9993, 0.0852], ["In", 0.7504, 0.2423, 0.0897], ["In", 0.5152, 0.4924, 0.0917], ["In", 0.7477, 0.7469, 0.0876], ["P", 0.1065, 0.3546, 0.0479], ["As", 0.3755, 0.1307, 0.035], ["P", 0.1401, 0.8901, 0.0431], ["As", 0.3606, 0.6046, 0.0539], ["P", 0.646, 0.3821, 0.0451], ["As", 0.8504, 0.1031, 0.0392], ["P", 0.6057, 0.8516, 0.0423], ["As", 0.9093, 0.6475, 0.0469], ["In", 0.9792, 0.2425, 0.001], ["In", 0.2353, 0.0039, 0.9839], ["In", 0.0507, 0.7761, 0.9873], ["In", 0.1949, 0.5159, 0.0154], ["In", 0.525, 0.2633, 0.9996], ["In", 0.7082, 0.9787, 0.9911], ["In", 0.4353, 0.7365, 0.0008], ["In", 0.7958, 0.5008, 0.0095], ["Si", 0.247, 0.2793, 0.7174], ["Si", 0.3076, 0.4861, 0.6733], ["N", 0.2369, 0.6368, 0.8016], ["O", 0.5154, 0.7302, 0.6762], ["O", 0.8964, 0.0564, 0.9341], ["O", 0.7915, 0.6265, 0.7576], ["O", 0.544, 0.2328, 0.9009], ["Si", 0.6724, 0.6249, 0.5165], ["O", 0.7342, 0.9766, 0.592], ["O", 0.9818, 0.3409, 0.8195], ["Si", 0.5702, 0.0183, 0.7475], ["Si", 0.7749, 0.5477, 0.7962], ["O", 0.5161, 0.4554, 0.8798], ["O", 0.1404, 0.1209, 0.5604], ["O", 0.0647, 0.4571, 0.5893], ["Si", 0.0875, 0.1673, 0.5184], ["O", 0.3837, 0.6694, 0.868], ["Si", 0.1091, 0.8351, 0.8961], ["Si", 0.6084, 0.8782, 0.9053], ["O", 0.0863, 0.5224, 0.8488], ["Si", 0.104, 0.4813, 0.7267], ["O", 0.22, 0.4987, 0.916], ["O", 0.3508, 0.3301, 0.903], ["Si", 0.2491, 0.5568, 0.4986], ["O", 0.9814, 0.4212, 0.709], ["N", 0.6448, 0.5504, 0.5549], ["Si", 0.1382, 0.1764, 0.8626], ["Si", 0.2094, 0.698, 0.6872], ["Si", 0.5937, 0.8304, 0.6918], ["N", 0.1184, 0.4392, 0.7759], ["O", 0.0117, 0.2426, 0.7464], ["O", 0.1565, 0.8348, 0.7657], ["O", 0.7039, 0.2149, 0.793], ["O", 0.9392, 0.2154, 0.6713], ["Si", 0.9567, 0.8069, 0.8266], ["Si", 0.7579, 0.1093, 0.5875], ["O", 0.3413, 0.3982, 0.6379], ["Si", 0.3868, 0.0311, 0.6093], ["Si", 0.5266, 0.5697, 0.5799], ["Si", 0.9351, 0.3752, 0.5131], ["O", 0.4307, 0.5204, 0.6938], ["Si", 0.964, 0.0701, 0.815], ["O", 0.7246, 0.6284, 0.9689], ["O", 0.9294, 0.4398, 0.8908], ["Si", 0.2108, 0.8603, 0.6183], ["O", 0.5803, 0.3314, 0.7422], ["N", 0.5556, 0.9977, 0.5118], ["O", 0.3068, 0.6643, 0.5191], ["Si", 0.8487, 0.3823, 0.9221], ["Si", 0.3701, 0.664, 0.8184], ["Si", 0.2457, 0.397, 0.8848], ["N", 0.9344, 0.5087, 0.5254], ["N", 0.7766, 0.7175, 0.5052], ["O", 0.6441, 0.5691, 0.6996], ["O", 0.5055, 0.1257, 0.731], ["Si", 0.7851, 0.7486, 0.9452], ["O", 0.5366, 0.9809, 0.7931], ["N", 0.2686, 0.988, 0.6328], ["O", 0.2928, 0.7836, 0.5909], ["O", 0.8869, 0.093, 0.8546], ["O", 0.8882, 0.3833, 0.9698], ["O", 0.6737, 0.1131, 0.4651], ["O", 0.0608, 0.0514, 0.6498], ["O", 0.3802, 0.289, 0.7152], ["N", 0.6999, 0.8606, 0.9428], ["Si", 0.4242, 0.9343, 0.9364], ["Si", 0.0094, 0.7923, 0.5828], ["O", 0.3832, 0.8625, 0.5246], ["Si", 0.442, 0.6767, 0.9106], ["O", 0.4235, 0.7788, 0.8018], ["Si", 0.935, 0.0987, 0.6465], ["O", 0.148, 0.3031, 0.8808], ["O", 0.4579, 0.1125, 0.6373], ["O", 0.5638, 0.6209, 0.9177], ["N", 0.2109, 0.4132, 0.702], ["O", 0.5301, 0.9097, 0.7227], ["O", 0.6383, 0.8174, 0.8636], ["O", 0.77, 0.7805, 0.6267], ["O", 0.2084, 0.2504, 0.7627], ["Si", 0.2504, 0.8897, 0.7375], ["O", 0.4218, 0.4829, 0.5691], ["N", 0.0818, 0.9064, 0.9404], ["Si", 0.5061, 0.2523, 0.7146], ["O", 0.703, 0.7767, 0.7129], ["Si", 0.0322, 0.039, 0.9366], ["Si", 0.5995, 0.1231, 0.9195], ["Si", 0.5293, 0.594, 0.6745], ["O", 0.4772, 0.6928, 0.5666], ["O", 0.9952, 0.7999, 0.8735], ["O", 0.8514, 0.991, 0.6568], ["N", 0.0413, 0.3019, 0.5313], ["N", 0.1338, 0.6266, 0.9755], ["O", 0.1945, 0.9835, 0.7097], ["O", 0.2621, 0.1235, 0.8597], ["O", 0.1801, 0.9115, 0.8653], ["Si", 0.8382, 0.1248, 0.8967], ["O", 0.8362, 0.254, 0.9101], ["N", 0.2209, 0.1895, 0.4987], ["O", 0.1532, 0.6191, 0.4694], ["O", 0.0191, 0.7156, 0.7988], ["N", 0.5361, 0.9978, 0.9154], ["O", 0.3321, 0.4714, 0.4739], ["Si", 0.4817, 0.3526, 0.9095], ["N", 0.3573, 0.6557, 0.949], ["O", 0.7276, 0.4495, 0.9226], ["Si", 0.2829, 0.9972, 0.8736], ["O", 0.8243, 0.7722, 0.8273], ["O", 0.4806, 0.8125, 0.9163], ["O", 0.1089, 0.8792, 0.586], ["Si", 0.1417, 0.3828, 0.5584], ["O", 0.7824, 0.9467, 0.501], ["O", 0.8086, 0.2503, 0.7272], ["Si", 0.378, 0.3733, 0.5933], ["O", 0.2144, 0.184, 0.6828], ["O", 0.7399, 0.1328, 0.5399], ["O", 0.1628, 0.7998, 0.6574], ["O", 0.0761, 0.1047, 0.8977], ["O", 0.4098, 0.9029, 0.9835], ["O", 0.3359, 0.952, 0.7675], ["O", 0.0397, 0.6737, 0.5598], ["O", 0.8489, 0.3305, 0.4826], ["N", 0.2626, 0.3089, 0.57], ["Si", 0.7777, 0.1507, 0.759], ["O", 0.4849, 0.2897, 0.5941], ["Si", 0.9341, 0.2911, 0.7121], ["O", 0.8838, 0.5403, 0.8235], ["O", 0.8855, 0.0926, 0.777], ["O", 0.179, 0.4794, 0.5273], ["O", 0.8801, 0.5818, 0.6034], ["N", 0.3673, 0.0838, 0.56], ["Si", 0.1327, 0.7036, 0.7718], ["Si", 0.5438, 0.2139, 0.6281], ["Si", 0.8635, 0.6849, 0.6355], ["Si", 0.7464, 0.6491, 0.713], ["Si", 0.9706, 0.455, 0.844], ["O", 0.9537, 0.8237, 0.4812], ["Si", 0.7282, 0.7147, 0.8539], ["O", 0.9795, 0.9347, 0.8137], ["O", 0.6251, 0.1372, 0.9682], ["N", 0.0754, 0.1595, 0.8177], ["N", 0.7749, 0.6742, 0.9007], ["Si", 0.754, 0.9144, 0.6347], ["O", 0.9994, 0.0956, 0.4945], ["O", 0.5049, 0.3805, 0.956], ["O", 0.7514, 0.4275, 0.7773], ["O", 0.5793, 0.3815, 0.8171], ["O", 0.4561, 0.562, 0.8097], ["O", 0.0789, 0.1102, 0.9756], ["O", 0.7013, 0.0487, 0.7423], ["O", 0.6651, 0.1778, 0.6118], ["Si", 0.364, 0.7498, 0.5522], ["N", 0.672, 0.5936, 0.8312], ["Si", 0.6547, 0.3358, 0.7813], ["O", 0.9743, 0.7576, 0.6276], ["Si", 0.1818, 0.5075, 0.8139], ["Si", 0.9801, 0.5539, 0.572], ["O", 0.888, 0.7816, 0.9711], ["O", 0.4725, 0.9364, 0.5905], ["O", 0.5612, 0.2706, 0.6708], ["O", 0.7103, 0.0885, 0.8956], ["O", 0.6384, 0.9187, 0.6587], ["Si", 0.1856, 0.0574, 0.6696], ["N", 0.2541, 0.6028, 0.6562], ["N", 0.6061, 0.6194, 0.4724], ["O", 0.3863, 0.9498, 0.8476], ["Si", 0.8504, 0.8341, 0.5144], ["Si", 0.2646, 0.1743, 0.5484], ["N", 0.123, 0.6311, 0.7261], ["Si", 0.0824, 0.2858, 0.7849], ["O", 0.8838, 0.1366, 0.6024], ["O", 0.1757, 0.7211, 0.9056], ["Si", 0.6903, 0.5791, 0.9235], ["Si", 0.2209, 0.6248, 0.9356], ["N", 0.3067, 0.9938, 0.9241], ["O", 0.9071, 0.8475, 0.5579], ["O", 0.276, 0.4393, 0.84], ["Si", 0.421, 0.9146, 0.8024], ["O", 0.8461, 0.6375, 0.6799], ["Si", 0.6888, 0.0458, 0.5078], ["Si", 0.5538, 0.5022, 0.8352], ["O", 0.5454, 0.5621, 0.6278], ["O", 0.296, 0.7802, 0.7138], ["Si", 0.4496, 0.9713, 0.5435]]}, "definitions": "The barrier for holes is the channel's valence edge less the insulator's, and that for electrons is the insulator's conduction edge less the channel's. By our own rule, the glass's valence edge passes over one filled level for every 20 anions, which in oxides usually puts it 0.2 to 0.7 eV under the highest, and with nitrogen can put it further. Its conduction edge passes over up to as many empty levels that are spread over fewer than ten atoms.", "notes_on_the_results": {"why_null": "Most of this design's stacks have no gap, so charge can cross their interfaces and pin the line-up. The mean barriers are left null, as are those of each stack with no gap."}, "run_times": ["r²SCAN and HSE06 on the channel's crystal in our DFT code (8 atoms): 118 s on 16 vCPUs (AMD EPYC).", "melt, quench and vibrations of the glass with PET-MAD, 6 runs (121 atoms): 1,526 to 1,768 s each on 4 vCPUs (Intel Xeon).", "r²SCAN relaxation of the glass in our DFT code, 6 runs (121 atoms): 119 to 493 s each on 16 vCPUs (AMD EPYC, Intel Xeon).", "levels of the glass in our DFT code, once with HSE06 and twice with dielectric-dependent PBE0, 6 runs (121 atoms): 172 to 542 s each on 16 vCPUs (AMD EPYC, Intel Xeon).", "melt and quench of the insulator on the channel with PET-MAD, 10 runs (271 atoms): 599 to 2,155 s each on 16 vCPUs (AMD EPYC, Intel Xeon).", "r²SCAN relaxation of the stack in our DFT code, 10 runs (271 atoms): 300 to 560 s each on 16 vCPUs (AMD EPYC, Intel Xeon)."]}